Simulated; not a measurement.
{"formula": "Nb3SeBr4Cl3", "space_group": "P3m1", "property": "refractive index and optical absorption", "method": {"name": "r²SCAN+rVV10 by independent particles, moved to HSE06's gap, without excitons, local fields, phonons or spin–orbit coupling", "program": "dft", "known_error": "In our tests on 54 crystals with direct gaps over 1.2 eV, it missed the refractive index measured below the gap by 3% on average, while Abbe numbers were about a quarter too high, and absorption near the edge was often only half the measured."}, "notes": ["Local fields would lower the index and the absorption most for light polarised perpendicular to its layers. In our tests on four layered semiconductors, that index less the one within the layers was 0.2 to 0.6 too high, so a large birefringence may be half the real one, and a small one many times too small or of the wrong sign.", "The onsets share the error of HSE06's gap. We have no test on such crystals, and in our tests on other compounds of early transition metals HSE06 was usually wider than the measured gap, mostly an edge of absorption, by 0.4 to 1.0 eV."], "caution": "Some of these results are doubtful; see the notes after them.", "values": {"refractive_index_at_long_wavelengths": 2.58, "electronic_permittivity": 6.68, "refractive_index_at_589_nm": 2.45, "refractive_index_at_589_nm_by_polarisation": {"across c": 2.39, "along c": 2.58}, "birefringence_at_long_wavelengths": 0.388, "birefringence_at_589_nm": 0.181, "abbe_number": null, "onset_of_direct_absorption_at_1_per_μm_eV": 1.65, "onset_above_band_gap_eV": 0.0, "onset_of_direct_absorption_at_10_per_μm_eV": 1.84, "direct_absorption_at_589_nm_per_μm": 6.1, "efficiency_of_an_ideal_solar_cell_0.5_μm_thick_by_direct_absorption_percent": 26.2}, "structure": {"cell": {"a": 7.044, "c": 6.299}, "sites": [["Nb", "3d", 0.1354, 0.8646, 0], ["Se", "1a", 0, 0, 0.3005], ["Br", "1b", "1/3", "2/3", 0.7678], ["Br", "3d", 0.5019, 0.4981, 0.2288], ["Cl", "3d", 0.8349, 0.1651, 0.7537]], "relaxed_in": "r²SCAN+rVV10", "starting_structure": "a calculated one, made by putting other elements into a structure from the Materials Project or the Crystallography Open Database and relaxing it with the learned potential PET-OMat"}, "ground_state": {"method": "r²SCAN+rVV10", "program": "dft", "energy_above_hull_meV_per_atom": 0, "magnetic_order": "none"}, "notes_on_the_results": {"notes": ["Every transition is moved up by 0.68 eV, which makes the least direct gap 1.65 eV, as in HSE06. That is also its band gap.", "The transition across r²SCAN+rVV10's least direct gap, at M, is weak: its Kane energy 2|p|²/m is 0.08 eV, as a mean over polarisations (0.12 across c and 0.00 along c). The first transition at that point whose mean Kane energy is 1 eV or more lies 2.18 eV higher.", "Some polarisation reaches 1 per μm at 1.65 eV, and at 2.40 eV all of them do, a spread of 0.75 eV. By axis, it is first reached at 1.65 eV across c and 2.34 eV along c. In between, the strongest absorption falls back to 0.00 per μm, at 2.28 eV.", "Up to 9 eV, the mean ε₂, smoothed by 0.1 eV, has 6 peaks, of which the lowest in energy and the most prominent are 3.0 at 1.9 eV, 2.7 at 2.7 eV, 9.0 at 3.9 eV and 7.1 at 7.1 eV.", "Light of 589 nm lies above the direct gap, so the index there is the real part of a complex one, which we haven't tested and which can change fast with the wavelength. The mean index rises by 0.0323 from 656 to 486 nm, for an Abbe number of 44.7, which doesn't count, since the crystal absorbs at or near those wavelengths.", "Sunlight (AM1.5G) offers 23.9 mA/cm² above the band gap of 1.65 eV, of which a film 500 nm thick on a mirror, with no reflection at its front, absorbs 21.0. With only the radiative loss of a perfect absorber with that gap, a film's efficiency would be 26.2%.", "The remaining notes are on the crystal's structure and ground state.", "At its size, the gap in r²SCAN+rVV10 is typically 20 to 40% too narrow, by our tests, and can be under half the real one."]}, "run_times": {"this_property": ["HSE06 single point with band energies (11 atoms, 80 k-points, bands at 4 k-points): 51 s on 16 vCPUs (Intel Xeon).", "r²SCAN+rVV10 single point with independent-particle optics (11 atoms, 80 k-points, 117 bands, k·p interpolation between the k-points): 60 s on 4 vCPUs (Intel Xeon).", "r²SCAN+rVV10 single point with independent-particle optics (11 atoms, 80 k-points, 1 k-point for the optics, 32 empty bands): 29 s on 4 vCPUs (Intel Xeon).", "Together these used 20 vCPU-minutes."]}}